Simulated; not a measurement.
{"formula": "Co2MoAl", "space_group": "P4/mmm", "property": "electron–phonon coupling and superconductivity", "method": {"name": "An attempt at harmonic phonons and their coupling to the electrons by linear response in r²SCAN, without spin–orbit coupling, and then at the isotropic Eliashberg equations, with an assumed μ* of 0.13, the conventional value (arXiv:cond-mat/9604124), which we take at the phonons' root mean square energy", "program": "dft", "known_error": "In our tests on 39 superconductors it gave 0.3 to 5.5 times the measured transition temperature, and typically 1.3 times, on 20 its λ was typically 1.5 times the value inferred from experiment, and a few metals that hardly superconduct, or don't, got transitions of up to 12 K."}, "notes": ["With an eighth of the points on the mesh for the Fermi surface, λ comes out within 1%. The full mesh's density of states is within 3% of the converged one. The phonons' own mesh wasn't refined. At q = (0, 0, 0.5), q = (0.5, 0, 0) and q = (0.5, 0.5, 0.5) in the reciprocal axes of the cell that is given, where a distortion would double the primitive cell, the phonons are merely interpolated, so an instability there could be missed.", "The remaining notes are on the crystal's structure and ground state.", "r²SCAN puts the magnetic metals Cr, Fe and Co too low in energy beside many of their compounds, so one that has been made can seem unstable, most of all where that element is among its competing phases.", "r²SCAN can give a metal moments that are too large, or that the real one lacks, and can choose the wrong order."], "caution": "Some of these results are doubtful; see the notes after them.", "values": {"electron_phonon_coupling_lambda": null, "superconducting_temperature_K": null}, "structure": {"cell": {"a": 2.754, "c": 6.518}, "sites": [["Co", "2g", 0, 0, 0.2665], ["Mo", "1c", 0.5, 0.5, 0], ["Al", "1d", 0.5, 0.5, 0.5]], "relaxed_in": "r²SCAN", "starting_structure": "a calculated one from the Alexandria database"}, "ground_state": {"method": "r²SCAN", "program": "dft", "energy_above_hull_meV_per_atom": 59, "magnetic_order": "antiferromagnetic"}, "notes_on_the_results": {"notes": ["No value is given. The ground state has moments, which a run in PBEsol didn't keep, and this calculation is of the crystal without them.", "The run's numbers follow all the same. They may be far off.", "The DFT code relaxed the crystal again in r²SCAN, where its volume is 3.4% smaller and its cell's proportions change by 3%. Linear response gave its harmonic phonons and their coupling to the electrons, on a mesh that stands for a supercell 13 Å wide. The electrons' smearing of 0.4 eV, with which the phonons were calculated, can hide a weak charge-density wave. For the sums over the Fermi surface, the phonons and their coupling were interpolated onto a much denser mesh.", "Coupling: λ = 0.16, with 0.32 states per eV per atom at r²SCAN's Fermi level. The phonons that couple have a logarithmic mean of 23.6 meV and a root mean square of 25.5 meV, so λ⟨ω²⟩ = 105 meV². That product goes inversely as the mass of the atoms that move, so it weighs light atoms most, and compares the strength of scattering only between crystals of like masses. The highest phonon is 56.7 meV.", "Phonons under 24.0 meV give half of λ. By wavevector, the 30% of the zone that couples most strongly gives half. The three lowest of the 12 branches give 53%. By the atoms that move, Co gives 0.07, Mo gives 0.08 and Al gives 0.01.", "Transition: the isotropic Eliashberg equations give none down to 0.1 K with an assumed repulsion of μ* = 0.13, or even 0.10.", "The coupling makes the electrons 1 + λ = 1.16 times as heavy, and with that their heat capacity over the temperature is γ = 3.47 mJ/(mol K²) per formula unit. The bands alone give a plasma energy of E = 4.9 eV and a Fermi speed of v = 0.59 × 10⁶ m/s, in the mean over directions. With no isotropic transition, no gap, penetration depth or coherence length is given."]}, "run_times": {"this_property": ["r²SCAN single point (4 atoms, 192 k-points): 2 s on 4 vCPUs (AMD EPYC).", "r²SCAN relaxation (4 atoms, 726 k-points, 7 steps): 5 s on 4 vCPUs (AMD EPYC).", "r²SCAN relaxation (4 atoms, 4,046 k-points, 4 steps): 5 s on 16 vCPUs (AMD EPYC).", "r²SCAN DFPT electron–phonon coupling with its ground state, Boltzmann resistivity and Eliashberg equations (4 atoms, 972 k-points, 36-point q-mesh, 18,432-point fine k- and q-mesh): 30 min on 16 vCPUs (AMD EPYC).", "Together these used 8.1 vCPU-hours."]}}